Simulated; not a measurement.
{"material": "amorphous Ge₀.₉Sc₀.₁O₁.₄₂N₀.₃₅ on 4H-SiC", "family": "amorphous insulators on GaN and silicon carbide", "design": {"channel": "4H-SiC", "host": "Ge", "guest": "Sc", "share": 0.1, "nitrogen": 0.2}, "what": "one periodic stack of amorphous Ge₀.₉Sc₀.₁O₁.₄₂N₀.₃₅ and 4H-SiC(0001), with two interfaces", "formula": "Sc4C120Ge36H24N16O66Si120", "method": "Quenched from the melt with the learned potential PET-MAD, and partly relaxed in r²SCAN with the channel's inner planes held. The barriers use this stack's line-up, HSE06 edges for the channel, and dielectric-dependent PBE0 edges for the vibrating glass. The channel is two mirrored halves, whose backs are capped with hydrogen and face each other across a gap.", "check_against_measurements": {"summary": "Barriers for holes were compared with 18 photoemission values from three groups, mostly of simple oxides on GaN. A change of insulator within one group's values was 0.63 eV off, against 1.03 eV for predicting no change, but among the metal oxides alone it was hardly better than predicting no change. Barriers for electrons failed the same check (1.6 eV off, no better than no change), and oxynitrides, the interface's own dipole and the other properties are unchecked.", "properties": {"barrier for holes": {"bar": "missed, with an error in a change of 0.63 eV, where 0.5 was allowed and predicting no change gives 1.03", "least_change_taken_as_resolved": "0.65 eV"}}, "failed": {"barrier for electrons": "an error in a change of 1.63 eV, against a bar of 0.50 and 1.60 for predicting no change"}}, "known_limit": "Against 12 measured cases on GaN and SiC, ten of this method's conduction edges were within about 0.8 eV, as often high as low. MgO's was about 3 eV too low, and that of an oxide of Al and Ti 1.5 eV too high. So a change in the barrier for electrons between insulators was no better than predicting none.", "caveats": ["By our own rule, a cell is partly crystallised if its cations' strongest Bragg peak is over half a perfect crystal's. Glassy ones have 0.15 to 0.4 of it, and some lie between.", "The hybrid's gaps of these glasses can miss those of real films by about 2 eV either way. Silica's is 9.9 eV against a measured 8.9 (Afanas'ev and Stesmans, 2000), and MgO's barriers on GaN are 2.3 eV for holes and 0.1 for electrons, against a measured 1.2 and 2.8 (Supardan and colleagues, 2019)."], "quench_ps": 14.1, "partly_crystallised": false, "strongest_bragg_peak_of_the_cations": 0.216, "barriers_ev": {"electrons": 0.03, "holes": 1.974}, "r2scan_gap_at_one_k_point_ev": 2.046, "largest_force_left_ev_angstrom": 0.043, "structure_from_learned_potential": {"lattice_angstrom": [[9.228, 5.328, 0.0], [-9.228, 5.328, 0.0], [0.0, 0.0, 45.589]], "sites_fractional": [["Si", 0.9985, 0.5008, 0.6013], ["Si", 0.1678, 0.8397, 0.5992], ["Si", 0.0035, 0.0073, 0.6004], ["Si", 0.167, 0.3349, 0.6015], ["Si", 0.3277, 0.6715, 0.6027], ["Si", 0.3367, 0.1739, 0.6003], ["Si", 0.5028, 0.5103, 0.6008], ["Si", 0.6652, 0.8387, 0.6006], ["Si", 0.5013, 0.0036, 0.6023], ["Si", 0.6649, 0.3398, 0.6021], ["Si", 0.8334, 0.6785, 0.604], ["Si", 0.8367, 0.1727, 0.6026], ["C", 0.1631, 0.669, 0.5873], ["C", 0.3367, 0.0061, 0.5873], ["C", 0.1695, 0.172, 0.5869], ["C", 0.3311, 0.5052, 0.5884], ["C", 0.496, 0.8359, 0.5876], ["C", 0.5013, 0.3396, 0.5868], ["C", 0.6695, 0.6741, 0.5868], ["C", 0.8351, 0.0063, 0.5878], ["C", 0.6683, 0.172, 0.5889], ["C", 0.8335, 0.5069, 0.5893], ["C", 0.9997, 0.8384, 0.5872], ["C", 0.0017, 0.337, 0.5874], ["Si", 0.1659, 0.6665, 0.5459], ["Si", 0.3344, 0.0013, 0.5459], ["Si", 0.1672, 0.1678, 0.5457], ["Si", 0.3327, 0.5011, 0.5465], ["Si", 0.4988, 0.8334, 0.5463], ["Si", 0.5004, 0.3344, 0.5459], ["Si", 0.6677, 0.6678, 0.5461], ["Si", 0.8337, 0.0012, 0.5462], ["Si", 0.667, 0.1676, 0.5467], ["Si", 0.8331, 0.5015, 0.5468], ["Si", 0.999, 0.8336, 0.5459], ["Si", 0.0002, 0.3338, 0.5461], ["C", 0.1667, 0.5, 0.5322], ["C", 0.3333, 0.8333, 0.5322], ["C", 0.1667, 1.0, 0.5322], ["C", 0.3333, 0.3333, 0.5322], ["C", 0.5, 0.6667, 0.5322], ["C", 0.5, 0.1667, 0.5322], ["C", 0.6667, 0.5, 0.5322], ["C", 0.8333, 0.8333, 0.5322], ["C", 0.6667, 1.0, 0.5322], ["C", 0.8333, 0.3333, 0.5322], ["C", 0.0, 0.6667, 0.5322], ["C", 0.0, 0.1667, 0.5322], ["Si", 0.1667, 0.5, 0.4907], ["Si", 0.3333, 0.8333, 0.4907], ["Si", 0.1667, 1.0, 0.4907], ["Si", 0.3333, 0.3333, 0.4907], ["Si", 0.5, 0.6667, 0.4907], ["Si", 0.5, 0.1667, 0.4907], ["Si", 0.6667, 0.5, 0.4907], ["Si", 0.8333, 0.8333, 0.4907], ["Si", 0.6667, 1.0, 0.4907], ["Si", 0.8333, 0.3333, 0.4907], ["Si", 0.0, 0.6667, 0.4907], ["Si", 0.0, 0.1667, 0.4907], ["C", 0.1667, 0.6667, 0.4768], ["C", 0.3333, 0.0, 0.4768], ["C", 0.1667, 0.1667, 0.4768], ["C", 0.3333, 0.5, 0.4768], ["C", 0.5, 0.8333, 0.4768], ["C", 0.5, 0.3333, 0.4768], ["C", 0.6667, 0.6667, 0.4768], ["C", 0.8333, 0.0, 0.4768], ["C", 0.6667, 0.1667, 0.4768], ["C", 0.8333, 0.5, 0.4768], ["C", 0.0, 0.8333, 0.4768], ["C", 0.0, 0.3333, 0.4768], ["Si", 0.1667, 0.6667, 0.4354], ["Si", 0.3333, 0.0, 0.4354], ["Si", 0.1667, 0.1667, 0.4354], ["Si", 0.3333, 0.5, 0.4354], ["Si", 0.5, 0.8333, 0.4354], ["Si", 0.5, 0.3333, 0.4354], ["Si", 0.6667, 0.6667, 0.4354], ["Si", 0.8333, 0.0, 0.4354], ["Si", 0.6667, 0.1667, 0.4354], ["Si", 0.8333, 0.5, 0.4354], ["Si", 0.0, 0.8333, 0.4354], ["Si", 0.0, 0.3333, 0.4354], ["C", 1.0, 0.5, 0.4217], ["C", 0.1667, 0.8333, 0.4217], ["C", 0.0, 0.0, 0.4217], ["C", 0.1667, 0.3333, 0.4217], ["C", 0.3333, 0.6667, 0.4217], ["C", 0.3333, 0.1667, 0.4217], ["C", 0.5, 0.5, 0.4217], ["C", 0.6667, 0.8333, 0.4217], ["C", 0.5, 1.0, 0.4217], ["C", 0.6667, 0.3333, 0.4217], ["C", 0.8333, 0.6667, 0.4217], ["C", 0.8333, 0.1667, 0.4217], ["Si", 1.0, 0.5, 0.3802], ["Si", 0.1667, 0.8333, 0.3802], ["Si", 0.0, 0.0, 0.3802], ["Si", 0.1667, 0.3333, 0.3802], ["Si", 0.3333, 0.6667, 0.3802], ["Si", 0.3333, 0.1667, 0.3802], ["Si", 0.5, 0.5, 0.3802], ["Si", 0.6667, 0.8333, 0.3802], ["Si", 0.5, 1.0, 0.3802], ["Si", 0.6667, 0.3333, 0.3802], ["Si", 0.8333, 0.6667, 0.3802], ["Si", 0.8333, 0.1667, 0.3802], ["C", 0.1667, 0.6667, 0.3664], ["C", 0.3333, 0.0, 0.3664], ["C", 0.1667, 0.1667, 0.3664], ["C", 0.3333, 0.5, 0.3664], ["C", 0.5, 0.8333, 0.3664], ["C", 0.5, 0.3333, 0.3664], ["C", 0.6667, 0.6667, 0.3664], ["C", 0.8333, 0.0, 0.3664], ["C", 0.6667, 0.1667, 0.3664], ["C", 0.8333, 0.5, 0.3664], ["C", 0.0, 0.8333, 0.3664], ["C", 0.0, 0.3333, 0.3664], ["H", 0.1667, 0.6667, 0.3429], ["H", 0.3333, 0.0, 0.3429], ["H", 0.1667, 0.1667, 0.3429], ["H", 0.3333, 0.5, 0.3429], ["H", 0.5, 0.8333, 0.3429], ["H", 0.5, 0.3333, 0.3429], ["H", 0.6667, 0.6667, 0.3429], ["H", 0.8333, 0.0, 0.3429], ["H", 0.6667, 0.1667, 0.3429], ["H", 0.8333, 0.5, 0.3429], ["H", 0.0, 0.8333, 0.3429], ["H", 0.0, 0.3333, 0.3429], ["Si", 0.007, 0.504, 0.9993], ["Si", 0.1717, 0.8282, 0.9984], ["Si", 0.0053, 0.0025, 0.9992], ["Si", 0.1641, 0.3298, 0.0005], ["Si", 0.3349, 0.6645, 0.0013], ["Si", 0.3332, 0.1647, 0.0021], ["Si", 0.5041, 0.4974, 0.0003], ["Si", 0.6607, 0.8302, 0.9987], ["Si", 0.5031, 0.004, 0.999], ["Si", 0.6692, 0.3346, 0.002], ["Si", 0.8352, 0.6674, 0.0006], ["Si", 0.8343, 0.1663, 0.0006], ["C", 0.1702, 0.6656, 0.0148], ["C", 0.3353, 0.998, 0.0134], ["C", 0.1675, 0.1662, 0.0147], ["C", 0.3354, 0.4968, 0.0132], ["C", 0.5001, 0.8355, 0.0134], ["C", 0.5014, 0.332, 0.015], ["C", 0.6671, 0.6679, 0.0136], ["C", 0.8327, 0.9966, 0.0124], ["C", 0.6685, 0.167, 0.0141], ["C", 0.837, 0.501, 0.0138], ["C", 0.0045, 0.8342, 0.0122], ["C", 0.9993, 0.3332, 0.0138], ["Si", 0.1671, 0.6666, 0.0555], ["Si", 0.3336, 0.9989, 0.055], ["Si", 0.1665, 0.1665, 0.0556], ["Si", 0.3336, 0.4992, 0.0551], ["Si", 0.5, 0.8342, 0.0551], ["Si", 0.5002, 0.3334, 0.0559], ["Si", 0.6667, 0.6674, 0.0551], ["Si", 0.8331, 0.9989, 0.0546], ["Si", 0.6669, 0.1666, 0.0555], ["Si", 0.8344, 0.5002, 0.0553], ["Si", 0.0012, 0.8337, 0.0545], ["Si", 0.9997, 0.3336, 0.0552], ["C", 0.1667, 0.5, 0.0689], ["C", 0.3333, 0.8333, 0.0689], ["C", 0.1667, 1.0, 0.0689], ["C", 0.3333, 0.3333, 0.0689], ["C", 0.5, 0.6667, 0.0689], ["C", 0.5, 0.1667, 0.0689], ["C", 0.6667, 0.5, 0.0689], ["C", 0.8333, 0.8333, 0.0689], ["C", 0.6667, 1.0, 0.0689], ["C", 0.8333, 0.3333, 0.0689], ["C", 0.0, 0.6667, 0.0689], ["C", 0.0, 0.1667, 0.0689], ["Si", 0.1667, 0.5, 0.1105], ["Si", 0.3333, 0.8333, 0.1105], ["Si", 0.1667, 1.0, 0.1105], ["Si", 0.3333, 0.3333, 0.1105], ["Si", 0.5, 0.6667, 0.1105], ["Si", 0.5, 0.1667, 0.1105], ["Si", 0.6667, 0.5, 0.1105], ["Si", 0.8333, 0.8333, 0.1105], ["Si", 0.6667, 1.0, 0.1105], ["Si", 0.8333, 0.3333, 0.1105], ["Si", 0.0, 0.6667, 0.1105], ["Si", 0.0, 0.1667, 0.1105], ["C", 0.1667, 0.6667, 0.1243], ["C", 0.3333, 0.0, 0.1243], ["C", 0.1667, 0.1667, 0.1243], ["C", 0.3333, 0.5, 0.1243], ["C", 0.5, 0.8333, 0.1243], ["C", 0.5, 0.3333, 0.1243], ["C", 0.6667, 0.6667, 0.1243], ["C", 0.8333, 0.0, 0.1243], ["C", 0.6667, 0.1667, 0.1243], ["C", 0.8333, 0.5, 0.1243], ["C", 0.0, 0.8333, 0.1243], ["C", 0.0, 0.3333, 0.1243], ["Si", 0.1667, 0.6667, 0.1657], ["Si", 0.3333, 0.0, 0.1657], ["Si", 0.1667, 0.1667, 0.1657], ["Si", 0.3333, 0.5, 0.1657], ["Si", 0.5, 0.8333, 0.1657], ["Si", 0.5, 0.3333, 0.1657], ["Si", 0.6667, 0.6667, 0.1657], ["Si", 0.8333, 0.0, 0.1657], ["Si", 0.6667, 0.1667, 0.1657], ["Si", 0.8333, 0.5, 0.1657], ["Si", 0.0, 0.8333, 0.1657], ["Si", 0.0, 0.3333, 0.1657], ["C", 1.0, 0.5, 0.1794], ["C", 0.1667, 0.8333, 0.1794], ["C", 0.0, 0.0, 0.1794], ["C", 0.1667, 0.3333, 0.1794], ["C", 0.3333, 0.6667, 0.1794], ["C", 0.3333, 0.1667, 0.1794], ["C", 0.5, 0.5, 0.1794], ["C", 0.6667, 0.8333, 0.1794], ["C", 0.5, 1.0, 0.1794], ["C", 0.6667, 0.3333, 0.1794], ["C", 0.8333, 0.6667, 0.1794], ["C", 0.8333, 0.1667, 0.1794], ["Si", 1.0, 0.5, 0.2209], ["Si", 0.1667, 0.8333, 0.2209], ["Si", 0.0, 0.0, 0.2209], ["Si", 0.1667, 0.3333, 0.2209], ["Si", 0.3333, 0.6667, 0.2209], ["Si", 0.3333, 0.1667, 0.2209], ["Si", 0.5, 0.5, 0.2209], ["Si", 0.6667, 0.8333, 0.2209], ["Si", 0.5, 1.0, 0.2209], ["Si", 0.6667, 0.3333, 0.2209], ["Si", 0.8333, 0.6667, 0.2209], ["Si", 0.8333, 0.1667, 0.2209], ["C", 0.1667, 0.6667, 0.2348], ["C", 0.3333, 0.0, 0.2348], ["C", 0.1667, 0.1667, 0.2348], ["C", 0.3333, 0.5, 0.2348], ["C", 0.5, 0.8333, 0.2348], ["C", 0.5, 0.3333, 0.2348], ["C", 0.6667, 0.6667, 0.2348], ["C", 0.8333, 0.0, 0.2348], ["C", 0.6667, 0.1667, 0.2348], ["C", 0.8333, 0.5, 0.2348], ["C", 0.0, 0.8333, 0.2348], ["C", 0.0, 0.3333, 0.2348], ["H", 0.1667, 0.6667, 0.2582], ["H", 0.3333, 0.0, 0.2582], ["H", 0.1667, 0.1667, 0.2582], ["H", 0.3333, 0.5, 0.2582], ["H", 0.5, 0.8333, 0.2582], ["H", 0.5, 0.3333, 0.2582], ["H", 0.6667, 0.6667, 0.2582], ["H", 0.8333, 0.0, 0.2582], ["H", 0.6667, 0.1667, 0.2582], ["H", 0.8333, 0.5, 0.2582], ["H", 0.0, 0.8333, 0.2582], ["H", 0.0, 0.3333, 0.2582], ["Ge", 0.9182, 0.6722, 0.898], ["N", 0.3387, 0.0523, 0.7525], ["N", 0.995, 0.419, 0.7455], ["Ge", 0.0006, 0.9488, 0.7174], ["Ge", 0.6339, 0.0268, 0.879], ["Ge", 0.4761, 0.4639, 0.7095], ["O", 0.2727, 0.4493, 0.8693], ["O", 0.4749, 0.6098, 0.6945], ["O", 0.2836, 0.7037, 0.8501], ["N", 0.8514, 0.3694, 0.8057], ["Sc", 0.1478, 0.3145, 0.8386], ["N", 0.9323, 0.8341, 0.9097], ["O", 0.5828, 0.833, 0.7988], ["O", 0.0364, 0.6984, 0.6773], ["O", 0.8327, 0.1624, 0.9642], ["O", 0.1876, 0.8142, 0.9634], ["O", 0.0003, 0.371, 0.8572], ["Sc", 0.8272, 0.5188, 0.6699], ["O", 0.7686, 0.9214, 0.7525], ["N", 0.4809, 0.2503, 0.9124], ["Ge", 0.4904, 0.3584, 0.6538], ["Ge", 0.1574, 0.1826, 0.6699], ["O", 0.027, 0.0142, 0.6365], ["Ge", 0.2943, 0.4436, 0.9072], ["O", 0.0702, 0.6605, 0.9103], ["O", 0.8552, 0.3512, 0.6843], ["Ge", 0.8403, 0.9237, 0.9007], ["Ge", 0.0814, 0.1715, 0.9399], ["O", 0.2738, 0.4538, 0.7391], ["N", 0.117, 0.9951, 0.6853], ["Ge", 0.5057, 0.1004, 0.733], ["O", 0.5179, 0.9441, 0.7443], ["O", 0.7475, 0.5364, 0.7773], ["Ge", 0.0241, 0.4756, 0.7863], ["O", 0.5034, 0.0099, 0.6381], ["Ge", 0.6947, 0.2706, 0.7834], ["O", 0.9305, 0.1042, 0.9158], ["O", 0.3352, 0.6569, 0.9653], ["O", 0.8303, 0.896, 0.7004], ["O", 0.0872, 0.1164, 0.8509], ["O", 0.3467, 0.7782, 0.9196], ["Ge", 0.3075, 0.5227, 0.7764], ["Ge", 0.5577, 0.4651, 0.7691], ["O", 0.3059, 0.6775, 0.6384], ["O", 0.0215, 0.0196, 0.9634], ["O", 0.7019, 0.1768, 0.9074], ["O", 0.6728, 0.0977, 0.7886], ["Ge", 0.7461, 0.983, 0.7863], ["O", 0.7927, 0.9126, 0.8631], ["N", 0.051, 0.2517, 0.6909], ["O", 0.6998, 0.3422, 0.8596], ["N", 0.5235, 0.0335, 0.9601], ["O", 0.8234, 0.6548, 0.9649], ["Ge", 0.4661, 0.1576, 0.9446], ["Ge", 0.8254, 0.3351, 0.7235], ["O", 0.9644, 0.8058, 0.7422], ["Ge", 0.827, 0.3056, 0.8429], ["O", 0.4579, 0.5172, 0.7914], ["O", 0.6343, 0.6028, 0.7379], ["O", 0.9029, 0.0563, 0.8067], ["Ge", 0.7299, 0.9716, 0.7178], ["Ge", 0.9352, 0.9709, 0.8366], ["O", 0.1475, 0.3138, 0.6382], ["O", 0.654, 0.351, 0.6385], ["O", 0.0906, 0.1111, 0.7387], ["Ge", 0.0285, 0.8513, 0.656], ["O", 0.1489, 0.5233, 0.6861], ["Ge", 0.6899, 0.0624, 0.9399], ["N", 0.6601, 0.2773, 0.7449], ["Ge", 0.6797, 0.5047, 0.9474], ["Ge", 0.0232, 0.7343, 0.829], ["O", 0.3325, 0.1607, 0.9662], ["Ge", 0.4908, 0.9633, 0.6747], ["Ge", 0.3714, 0.0949, 0.7923], ["O", 0.4695, 0.5892, 0.9168], ["O", 0.6076, 0.9042, 0.688], ["Sc", 0.137, 0.5671, 0.8769], ["O", 0.3216, 0.8349, 0.6874], ["O", 0.0566, 0.6553, 0.7983], ["O", 0.169, 0.4989, 0.9178], ["O", 0.7442, 0.1166, 0.8492], ["N", 0.5124, 0.52, 0.6374], ["O", 0.1463, 0.3173, 0.9652], ["N", 0.6504, 0.9156, 0.9109], ["Ge", 0.6529, 0.3249, 0.8963], ["O", 0.9568, 0.6192, 0.861], ["O", 0.174, 0.8904, 0.8447], ["Ge", 0.2664, 0.1775, 0.7515], ["O", 0.9129, 0.8086, 0.8216], ["O", 0.6587, 0.338, 0.9652], ["O", 0.9942, 0.4843, 0.6382], ["O", 0.5238, 0.4949, 0.9644], ["N", 0.4337, 0.3411, 0.7411], ["O", 0.5216, 0.1176, 0.6949], ["Ge", 0.3344, 0.8806, 0.8438], ["Ge", 0.9861, 0.3273, 0.6609], ["N", 0.845, 0.7029, 0.6427], ["O", 0.0277, 0.523, 0.9641], ["O", 0.8513, 0.1855, 0.6384], ["O", 0.6566, 0.8427, 0.6354], ["O", 0.1722, 0.8484, 0.6352], ["N", 0.1542, 0.4277, 0.7998], ["O", 0.8433, 0.5285, 0.717], ["O", 0.7993, 0.1519, 0.7235], ["O", 0.3457, 0.1911, 0.6367], ["O", 0.6115, 0.4523, 0.6856], ["Ge", 0.1951, 0.6881, 0.6671], ["O", 0.5374, 0.2692, 0.7982], ["Ge", 0.454, 0.8626, 0.7799], ["Ge", 0.8147, 0.6318, 0.7426], ["Ge", 0.4821, 0.7456, 0.9334], ["O", 0.4606, 0.9917, 0.8707], ["O", 0.3439, 0.3041, 0.6834], ["O", 0.3192, 0.6901, 0.7701], ["Sc", 0.6353, 0.7068, 0.665], ["Ge", 0.1782, 0.6615, 0.9416], ["N", 0.7509, 0.5075, 0.9113], ["Ge", 0.1208, 0.4107, 0.7178], ["N", 0.3888, 0.9475, 0.8066], ["O", 0.6334, 0.8303, 0.9623], ["O", 0.2501, 0.165, 0.792], ["O", 0.2299, 0.2611, 0.9161]]}, "structure_after_r2scan": {"lattice_angstrom": [[9.228, 5.328, 0.0], [-9.228, 5.328, 0.0], [0.0, 0.0, 45.589]], "sites_fractional": [["Si", 0.9968, 0.4973, 0.601], ["Si", 0.1664, 0.8365, 0.5992], ["Si", 0.0033, 0.0061, 0.6006], ["Si", 0.1652, 0.3324, 0.601], ["Si", 0.3258, 0.6674, 0.6022], ["Si", 0.3346, 0.1698, 0.5995], ["Si", 0.5008, 0.5063, 0.6004], ["Si", 0.6635, 0.8349, 0.6005], ["Si", 0.4994, 0.9999, 0.6019], ["Si", 0.6633, 0.3358, 0.6014], ["Si", 0.8322, 0.6749, 0.6037], ["Si", 0.8343, 0.1692, 0.6019], ["C", 0.1616, 0.6664, 0.5872], ["C", 0.3348, 0.0024, 0.5872], ["C", 0.1681, 0.1696, 0.5866], ["C", 0.33, 0.5023, 0.5881], ["C", 0.495, 0.833, 0.5876], ["C", 0.4997, 0.3363, 0.5864], ["C", 0.668, 0.671, 0.5868], ["C", 0.8338, 0.003, 0.588], ["C", 0.6663, 0.1686, 0.5886], ["C", 0.8321, 0.5037, 0.5891], ["C", 0.999, 0.8368, 0.5874], ["C", 0.9998, 0.3342, 0.5871], ["Si", 0.1657, 0.666, 0.5459], ["Si", 0.3341, 0.0005, 0.5458], ["Si", 0.1669, 0.1673, 0.5455], ["Si", 0.3325, 0.5006, 0.5463], ["Si", 0.4985, 0.8328, 0.5462], ["Si", 0.5002, 0.3338, 0.5456], ["Si", 0.6675, 0.6674, 0.546], ["Si", 0.8335, 0.0005, 0.5463], ["Si", 0.6665, 0.1668, 0.5465], ["Si", 0.8329, 0.5011, 0.5467], ["Si", 0.9988, 0.8334, 0.546], ["Si", 0.0001, 0.3334, 0.5459], ["C", 0.1667, 0.5, 0.5322], ["C", 0.3333, 0.8333, 0.5322], ["C", 0.1667, 1.0, 0.5322], ["C", 0.3333, 0.3333, 0.5322], ["C", 0.5, 0.6667, 0.5322], ["C", 0.5, 0.1667, 0.5322], ["C", 0.6667, 0.5, 0.5322], ["C", 0.8333, 0.8333, 0.5322], ["C", 0.6667, 1.0, 0.5322], ["C", 0.8333, 0.3333, 0.5322], ["C", 0.0, 0.6667, 0.5322], ["C", 0.0, 0.1667, 0.5322], ["Si", 0.1667, 0.5, 0.4907], ["Si", 0.3333, 0.8333, 0.4907], ["Si", 0.1667, 1.0, 0.4907], ["Si", 0.3333, 0.3333, 0.4907], ["Si", 0.5, 0.6667, 0.4907], ["Si", 0.5, 0.1667, 0.4907], ["Si", 0.6667, 0.5, 0.4907], ["Si", 0.8333, 0.8333, 0.4907], ["Si", 0.6667, 1.0, 0.4907], ["Si", 0.8333, 0.3333, 0.4907], ["Si", 0.0, 0.6667, 0.4907], ["Si", 0.0, 0.1667, 0.4907], ["C", 0.1667, 0.6667, 0.4768], ["C", 0.3333, 0.0, 0.4768], ["C", 0.1667, 0.1667, 0.4768], ["C", 0.3333, 0.5, 0.4768], ["C", 0.5, 0.8333, 0.4768], ["C", 0.5, 0.3333, 0.4768], ["C", 0.6667, 0.6667, 0.4768], ["C", 0.8333, 0.0, 0.4768], ["C", 0.6667, 0.1667, 0.4768], ["C", 0.8333, 0.5, 0.4768], ["C", 0.0, 0.8333, 0.4768], ["C", 0.0, 0.3333, 0.4768], ["Si", 0.1667, 0.6667, 0.4354], ["Si", 0.3333, 0.0, 0.4354], ["Si", 0.1667, 0.1667, 0.4354], ["Si", 0.3333, 0.5, 0.4354], ["Si", 0.5, 0.8333, 0.4354], ["Si", 0.5, 0.3333, 0.4354], ["Si", 0.6667, 0.6667, 0.4354], ["Si", 0.8333, 0.0, 0.4354], ["Si", 0.6667, 0.1667, 0.4354], ["Si", 0.8333, 0.5, 0.4354], ["Si", 0.0, 0.8333, 0.4354], ["Si", 0.0, 0.3333, 0.4354], ["C", 1.0, 0.5, 0.4217], ["C", 0.1667, 0.8333, 0.4217], ["C", 0.0, 0.0, 0.4217], ["C", 0.1667, 0.3333, 0.4217], ["C", 0.3333, 0.6667, 0.4217], ["C", 0.3333, 0.1667, 0.4217], ["C", 0.5, 0.5, 0.4217], ["C", 0.6667, 0.8333, 0.4217], ["C", 0.5, 1.0, 0.4217], ["C", 0.6667, 0.3333, 0.4217], ["C", 0.8333, 0.6667, 0.4217], ["C", 0.8333, 0.1667, 0.4217], ["Si", 1.0, 0.5, 0.3802], ["Si", 0.1667, 0.8333, 0.3802], ["Si", 0.0, 0.0, 0.3802], ["Si", 0.1667, 0.3333, 0.3802], ["Si", 0.3333, 0.6667, 0.3802], ["Si", 0.3333, 0.1667, 0.3802], ["Si", 0.5, 0.5, 0.3802], ["Si", 0.6667, 0.8333, 0.3802], ["Si", 0.5, 1.0, 0.3802], ["Si", 0.6667, 0.3333, 0.3802], ["Si", 0.8333, 0.6667, 0.3802], ["Si", 0.8333, 0.1667, 0.3802], ["C", 0.1667, 0.6667, 0.3664], ["C", 0.3333, 0.0, 0.3664], ["C", 0.1667, 0.1667, 0.3664], ["C", 0.3333, 0.5, 0.3664], ["C", 0.5, 0.8333, 0.3664], ["C", 0.5, 0.3333, 0.3664], ["C", 0.6667, 0.6667, 0.3664], ["C", 0.8333, 0.0, 0.3664], ["C", 0.6667, 0.1667, 0.3664], ["C", 0.8333, 0.5, 0.3664], ["C", 0.0, 0.8333, 0.3664], ["C", 0.0, 0.3333, 0.3664], ["H", 0.1667, 0.6667, 0.3429], ["H", 0.3333, 0.0, 0.3429], ["H", 0.1667, 0.1667, 0.3429], ["H", 0.3333, 0.5, 0.3429], ["H", 0.5, 0.8333, 0.3429], ["H", 0.5, 0.3333, 0.3429], ["H", 0.6667, 0.6667, 0.3429], ["H", 0.8333, 0.0, 0.3429], ["H", 0.6667, 0.1667, 0.3429], ["H", 0.8333, 0.5, 0.3429], ["H", 0.0, 0.8333, 0.3429], ["H", 0.0, 0.3333, 0.3429], ["Si", 0.0056, 0.5018, 0.9994], ["Si", 0.1708, 0.8265, 0.9984], ["Si", 0.0042, 0.9994, 0.9991], ["Si", 0.1628, 0.3275, 0.0004], ["Si", 0.3339, 0.6623, 0.0015], ["Si", 0.3322, 0.1628, 0.0018], ["Si", 0.5034, 0.4951, 0.0002], ["Si", 0.6595, 0.8264, 0.999], ["Si", 0.5024, 0.0018, 0.999], ["Si", 0.6681, 0.332, 0.0017], ["Si", 0.8345, 0.6655, 0.0003], ["Si", 0.8333, 0.164, 0.0001], ["C", 0.1693, 0.664, 0.0148], ["C", 0.3343, 0.9965, 0.0133], ["C", 0.1668, 0.1643, 0.0145], ["C", 0.3346, 0.4947, 0.0131], ["C", 0.4993, 0.8335, 0.0135], ["C", 0.5002, 0.3295, 0.0148], ["C", 0.6668, 0.6653, 0.0137], ["C", 0.8322, 0.9949, 0.0121], ["C", 0.6682, 0.1652, 0.0138], ["C", 0.8359, 0.4992, 0.0137], ["C", 0.0035, 0.8318, 0.0121], ["C", 0.9984, 0.3312, 0.0136], ["Si", 0.167, 0.6664, 0.0555], ["Si", 0.3336, 0.9987, 0.055], ["Si", 0.1665, 0.1662, 0.0555], ["Si", 0.3335, 0.4986, 0.055], ["Si", 0.4998, 0.834, 0.0551], ["Si", 0.4998, 0.3328, 0.0557], ["Si", 0.6666, 0.6668, 0.0551], ["Si", 0.833, 0.9986, 0.0545], ["Si", 0.6669, 0.1664, 0.0553], ["Si", 0.8341, 0.4998, 0.0552], ["Si", 0.0008, 0.8331, 0.0545], ["Si", 0.9993, 0.3331, 0.0551], ["C", 0.1667, 0.5, 0.0689], ["C", 0.3333, 0.8333, 0.0689], ["C", 0.1667, 1.0, 0.0689], ["C", 0.3333, 0.3333, 0.0689], ["C", 0.5, 0.6667, 0.0689], ["C", 0.5, 0.1667, 0.0689], ["C", 0.6667, 0.5, 0.0689], ["C", 0.8333, 0.8333, 0.0689], ["C", 0.6667, 1.0, 0.0689], ["C", 0.8333, 0.3333, 0.0689], ["C", 0.0, 0.6667, 0.0689], ["C", 0.0, 0.1667, 0.0689], ["Si", 0.1667, 0.5, 0.1105], ["Si", 0.3333, 0.8333, 0.1105], ["Si", 0.1667, 1.0, 0.1105], ["Si", 0.3333, 0.3333, 0.1105], ["Si", 0.5, 0.6667, 0.1105], ["Si", 0.5, 0.1667, 0.1105], ["Si", 0.6667, 0.5, 0.1105], ["Si", 0.8333, 0.8333, 0.1105], ["Si", 0.6667, 1.0, 0.1105], ["Si", 0.8333, 0.3333, 0.1105], ["Si", 0.0, 0.6667, 0.1105], ["Si", 0.0, 0.1667, 0.1105], ["C", 0.1667, 0.6667, 0.1243], ["C", 0.3333, 0.0, 0.1243], ["C", 0.1667, 0.1667, 0.1243], ["C", 0.3333, 0.5, 0.1243], ["C", 0.5, 0.8333, 0.1243], ["C", 0.5, 0.3333, 0.1243], ["C", 0.6667, 0.6667, 0.1243], ["C", 0.8333, 0.0, 0.1243], ["C", 0.6667, 0.1667, 0.1243], ["C", 0.8333, 0.5, 0.1243], ["C", 0.0, 0.8333, 0.1243], ["C", 0.0, 0.3333, 0.1243], ["Si", 0.1667, 0.6667, 0.1657], ["Si", 0.3333, 0.0, 0.1657], ["Si", 0.1667, 0.1667, 0.1657], ["Si", 0.3333, 0.5, 0.1657], ["Si", 0.5, 0.8333, 0.1657], ["Si", 0.5, 0.3333, 0.1657], ["Si", 0.6667, 0.6667, 0.1657], ["Si", 0.8333, 0.0, 0.1657], ["Si", 0.6667, 0.1667, 0.1657], ["Si", 0.8333, 0.5, 0.1657], ["Si", 0.0, 0.8333, 0.1657], ["Si", 0.0, 0.3333, 0.1657], ["C", 1.0, 0.5, 0.1794], ["C", 0.1667, 0.8333, 0.1794], ["C", 0.0, 0.0, 0.1794], ["C", 0.1667, 0.3333, 0.1794], ["C", 0.3333, 0.6667, 0.1794], ["C", 0.3333, 0.1667, 0.1794], ["C", 0.5, 0.5, 0.1794], ["C", 0.6667, 0.8333, 0.1794], ["C", 0.5, 1.0, 0.1794], ["C", 0.6667, 0.3333, 0.1794], ["C", 0.8333, 0.6667, 0.1794], ["C", 0.8333, 0.1667, 0.1794], ["Si", 1.0, 0.5, 0.2209], ["Si", 0.1667, 0.8333, 0.2209], ["Si", 0.0, 0.0, 0.2209], ["Si", 0.1667, 0.3333, 0.2209], ["Si", 0.3333, 0.6667, 0.2209], ["Si", 0.3333, 0.1667, 0.2209], ["Si", 0.5, 0.5, 0.2209], ["Si", 0.6667, 0.8333, 0.2209], ["Si", 0.5, 1.0, 0.2209], ["Si", 0.6667, 0.3333, 0.2209], ["Si", 0.8333, 0.6667, 0.2209], ["Si", 0.8333, 0.1667, 0.2209], ["C", 0.1667, 0.6667, 0.2348], ["C", 0.3333, 0.0, 0.2348], ["C", 0.1667, 0.1667, 0.2348], ["C", 0.3333, 0.5, 0.2348], ["C", 0.5, 0.8333, 0.2348], ["C", 0.5, 0.3333, 0.2348], ["C", 0.6667, 0.6667, 0.2348], ["C", 0.8333, 0.0, 0.2348], ["C", 0.6667, 0.1667, 0.2348], ["C", 0.8333, 0.5, 0.2348], ["C", 0.0, 0.8333, 0.2348], ["C", 0.0, 0.3333, 0.2348], ["H", 0.1667, 0.6667, 0.2582], ["H", 0.3333, 0.0, 0.2582], ["H", 0.1667, 0.1667, 0.2582], ["H", 0.3333, 0.5, 0.2582], ["H", 0.5, 0.8333, 0.2582], ["H", 0.5, 0.3333, 0.2582], ["H", 0.6667, 0.6667, 0.2582], ["H", 0.8333, 0.0, 0.2582], ["H", 0.6667, 0.1667, 0.2582], ["H", 0.8333, 0.5, 0.2582], ["H", 0.0, 0.8333, 0.2582], ["H", 0.0, 0.3333, 0.2582], ["Ge", 0.91, 0.6544, 0.8981], ["N", 0.3276, 0.0414, 0.7511], ["N", 0.9872, 0.4099, 0.7447], ["Ge", 0.0017, 0.939, 0.7173], ["Ge", 0.6527, 0.0057, 0.8757], ["Ge", 0.4633, 0.4466, 0.708], ["O", 0.2699, 0.4409, 0.8703], ["O", 0.4659, 0.5966, 0.6942], ["O", 0.2743, 0.6808, 0.848], ["N", 0.8412, 0.3551, 0.8044], ["Sc", 0.1438, 0.3089, 0.8394], ["N", 0.9327, 0.8263, 0.9036], ["O", 0.5528, 0.803, 0.7962], ["O", 0.0329, 0.6843, 0.6772], ["O", 0.8292, 0.1588, 0.9635], ["O", 0.1861, 0.8124, 0.9632], ["O", 0.0003, 0.3708, 0.8563], ["Sc", 0.8206, 0.5057, 0.6692], ["O", 0.7481, 0.8982, 0.7511], ["N", 0.4697, 0.2225, 0.9098], ["Ge", 0.4851, 0.3473, 0.653], ["Ge", 0.1471, 0.1653, 0.6681], ["O", 0.0299, 0.0139, 0.637], ["Ge", 0.2949, 0.4398, 0.9083], ["O", 0.0665, 0.6525, 0.9107], ["O", 0.8496, 0.34, 0.6842], ["Ge", 0.8297, 0.9088, 0.9044], ["Ge", 0.083, 0.1658, 0.9402], ["O", 0.257, 0.4243, 0.7386], ["N", 0.1158, 0.9834, 0.6851], ["Ge", 0.4944, 0.0856, 0.7323], ["O", 0.4993, 0.9254, 0.743], ["O", 0.7389, 0.5266, 0.7767], ["Ge", 0.0146, 0.464, 0.7857], ["O", 0.4998, 0.0025, 0.6378], ["Ge", 0.6815, 0.2467, 0.7835], ["O", 0.9342, 0.0941, 0.9156], ["O", 0.3325, 0.654, 0.9653], ["O", 0.8317, 0.8876, 0.7], ["O", 0.0634, 0.1057, 0.8504], ["O", 0.3443, 0.7725, 0.9195], ["Ge", 0.2916, 0.5005, 0.7753], ["Ge", 0.554, 0.4662, 0.7671], ["O", 0.3015, 0.666, 0.638], ["O", 0.0214, 0.0122, 0.9632], ["O", 0.7099, 0.1717, 0.9056], ["O", 0.6573, 0.0738, 0.7889], ["Ge", 0.7196, 0.952, 0.7851], ["O", 0.7684, 0.908, 0.8659], ["N", 0.0409, 0.2346, 0.6895], ["O", 0.6953, 0.3348, 0.8595], ["N", 0.5201, 0.0292, 0.9597], ["O", 0.8231, 0.6539, 0.9643], ["Ge", 0.4515, 0.141, 0.9433], ["Ge", 0.816, 0.3229, 0.7234], ["O", 0.9628, 0.7955, 0.742], ["Ge", 0.8255, 0.3049, 0.8423], ["O", 0.4454, 0.502, 0.7904], ["O", 0.6322, 0.5988, 0.7367], ["O", 0.8752, 0.0103, 0.8051], ["Ge", 0.7302, 0.9625, 0.7165], ["Ge", 0.9128, 0.9541, 0.8381], ["O", 0.1434, 0.309, 0.6376], ["O", 0.651, 0.3444, 0.6379], ["O", 0.0861, 0.1021, 0.7381], ["Ge", 0.0261, 0.8379, 0.6567], ["O", 0.142, 0.5051, 0.6854], ["Ge", 0.6862, 0.0656, 0.939], ["N", 0.6505, 0.2587, 0.745], ["Ge", 0.6797, 0.4994, 0.948], ["Ge", 0.0197, 0.7231, 0.8309], ["O", 0.3282, 0.1567, 0.9657], ["Ge", 0.4859, 0.9515, 0.674], ["Ge", 0.358, 0.0747, 0.7914], ["O", 0.4696, 0.5885, 0.9167], ["O", 0.6061, 0.8964, 0.6873], ["Sc", 0.1359, 0.5592, 0.8777], ["O", 0.319, 0.8191, 0.6869], ["O", 0.045, 0.6423, 0.7994], ["O", 0.1678, 0.4923, 0.9186], ["O", 0.7555, 0.1187, 0.8471], ["N", 0.5096, 0.5104, 0.6371], ["O", 0.1425, 0.3115, 0.965], ["N", 0.6491, 0.9107, 0.9131], ["Ge", 0.6484, 0.3072, 0.8964], ["O", 0.953, 0.6025, 0.8619], ["O", 0.1754, 0.875, 0.8463], ["Ge", 0.262, 0.1714, 0.7514], ["O", 0.8991, 0.789, 0.8277], ["O", 0.6594, 0.3351, 0.965], ["O", 0.9912, 0.4782, 0.638], ["O", 0.5232, 0.4904, 0.9642], ["N", 0.4312, 0.3331, 0.7406], ["O", 0.5138, 0.1045, 0.6943], ["Ge", 0.334, 0.8601, 0.8421], ["Ge", 0.9834, 0.3189, 0.66], ["N", 0.8429, 0.6952, 0.6426], ["O", 0.0259, 0.5206, 0.9642], ["O", 0.847, 0.1798, 0.6377], ["O", 0.653, 0.8329, 0.6354], ["O", 0.1689, 0.8409, 0.6352], ["N", 0.1414, 0.4106, 0.7994], ["O", 0.8322, 0.5159, 0.7166], ["O", 0.7972, 0.1409, 0.7241], ["O", 0.3418, 0.1827, 0.6359], ["O", 0.6029, 0.4381, 0.6851], ["Ge", 0.1903, 0.6719, 0.667], ["O", 0.5252, 0.2389, 0.7994], ["Ge", 0.4263, 0.8353, 0.7769], ["Ge", 0.8102, 0.6233, 0.7421], ["Ge", 0.4809, 0.7429, 0.9346], ["O", 0.4772, 0.9645, 0.8665], ["O", 0.3347, 0.2904, 0.6824], ["O", 0.2954, 0.6625, 0.766], ["Sc", 0.6281, 0.6934, 0.6644], ["Ge", 0.1766, 0.6586, 0.9421], ["N", 0.7421, 0.4927, 0.9116], ["Ge", 0.1069, 0.3887, 0.7172], ["N", 0.3616, 0.9171, 0.8039], ["O", 0.6292, 0.8163, 0.963], ["O", 0.2425, 0.1523, 0.7916], ["O", 0.2325, 0.2568, 0.9166]]}, "definitions": "The barrier for holes is the channel's valence edge less the insulator's, and that for electrons is the insulator's conduction edge less the channel's. By our own rule, the glass's valence edge passes over one filled level for every 20 anions, which in oxides usually puts it 0.2 to 0.7 eV under the highest, and with nitrogen can put it further. Its conduction edge passes over up to as many empty levels that are spread over fewer than ten atoms.", "run_times": ["r²SCAN and HSE06 on the channel's crystal (8 atoms): 8 s on 16 vCPUs (Intel Xeon).", "melt, quench and vibrations of the glass with PET-MAD, 6 runs (111 atoms): 2,089 to 2,262 s each on 4 vCPUs (AMD EPYC).", "r²SCAN relaxation of the glass in the DFT code, 6 runs (111 atoms): 370 to 761 s each on 16 vCPUs (AMD EPYC, Intel Xeon).", "levels of the glass in the DFT code, once with HSE06 and twice with dielectric-dependent PBE0, 6 runs (111 atoms): 310 to 1,553 s each on 16 vCPUs (AMD EPYC, Intel Xeon).", "melt and quench of the insulator on the channel with PET-MAD, 10 runs (290 atoms): 1,181 to 2,045 s each on 16 vCPUs (AMD EPYC).", "r²SCAN relaxation of the stack in the DFT code, 10 runs (386 atoms): 203 to 824 s each on 16 vCPUs (AMD EPYC, Intel Xeon)."]}